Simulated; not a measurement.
{"formula": "BiMnSbO6", "space_group": "P-31c", "property": "Bader charges", "method": {"name": "r²SCAN+U (U = 1.7 eV on Mn), with Bader's analysis of the density", "program": "our DFT code", "known_error": "In our tests on over 100 crystals, our DFT code's and VASP's mean charges of an element differed by 0.01 e in the median, and by about 0.3 e at most, in perchlorates, where our DFT code's match a calculation with all the electrons."}, "notes": ["A Bader charge is not an oxidation state: in a salt it's usually smaller, and in an alloy it also counts how the atoms share the space.", "Our own script averages the atoms' charges, and gives any maximum of the density on a bond between two like atoms of a non-metal or metalloid to those atoms.", "The values leave out spin–orbit coupling.", "The remaining notes are on the crystal's structure and ground state.", "In our tests on oxides, the gap in r²SCAN with a U missed measured ones by 0.5 eV on average, and was about as often too wide as too narrow.", "With spin–orbit coupling a gap in r²SCAN+U is usually too narrow, so it needn't be nearer the real one than the gap without.", "r²SCAN+U can choose the wrong magnetic order, or give one to a crystal that really has none."], "caution": "The crystal's structure or ground state is in some doubt; see the notes after the results.", "values": {"mean_charges_e": {"Bi": 2.13, "Mn": 2.02, "Sb": 3.05, "O": -1.2}, "mean_basin_volumes_Å3": {"Bi": 17.7, "Mn": 6.7, "Sb": 9.0, "O": 13.4}}, "structure": {"cell": {"a": 5.138, "c": 9.971}, "sites": [["Bi", "2b", 0, 0, 0], ["Mn", "2c", "1/3", "2/3", 0.25], ["Sb", "2d", "2/3", "1/3", 0.25], ["O", "12i", 0.0112, 0.3765, 0.1426]], "relaxed_in": "r²SCAN+U (U = 1.7 eV on Mn)", "starting_structure": "a guess, made by putting other elements into another crystal's structure, and relaxing or resizing it with learned potentials"}, "ground_state": {"method": "r²SCAN+U", "program": "our DFT code", "energy_above_hull_meV_per_atom": 0, "magnetic_order": "antiferromagnetic"}, "notes_on_the_results": {"notes": ["The remaining notes are on the crystal's structure and ground state.", "The ground state's band edges weren't searched for again with spin–orbit coupling, so its gap with that may be too wide."]}, "run_times": {"this_property": ["Our DFT code, r²SCAN+U single point with Bader charges (36 atoms, 128 k-points, spin-polarised): 63 s on 16 vCPUs (AMD EPYC)."]}}